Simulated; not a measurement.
{"formula": "HfNiIrIn", "space_group": "F-43m", "property": "plasma frequency and Fermi velocity", "method": {"name": "r²SCAN", "program": "The DFT code and BoltzTraP2 26.3.1", "known_error": "In our tests on 28 metals, its plasma frequencies missed the measured ones by 13% in the median and were mostly too high, most of all in the magnets Fe and FeSn, at 1.7 and 2.6 times the measured."}, "notes": ["BoltzTraP2 interpolated the bands from 1248 irreducible k-points. The sums over the Fermi surface are at 300 K, without spin–orbit coupling, averaged over magnetic domains. The plasma frequency is Drude's, unscreened. All electrons are taken to have one mean free path λ, which isn't calculated. Correlations that make electrons heavier are left out.", "These are the figures of the magnetic order that is given, and can change much with that order."], "caution": "The crystal's structure or ground state is in some doubt; see the notes after the results.", "values": {"plasma_frequency_eV": 1.75, "rms_fermi_velocity_1e5_m_per_s": 2.39, "resistivity_times_mean_free_path_1e-16_ohm_m2": 46.4}, "structure": {"cell": {"a": 6.383}, "sites": [["Hf", "4a", 0, 0, 0], ["Ni", "4c", 0.25, 0.25, 0.25], ["Ir", "4d", 0.75, 0.75, 0.75], ["In", "4b", 0.5, 0.5, 0.5]], "relaxed_in": "r²SCAN", "starting_structure": "a calculated one from the Alexandria database"}, "ground_state": {"method": "r²SCAN", "program": "dft", "energy_above_hull_meV_per_atom": 57, "magnetic_order": "antiferromagnetic"}, "notes_on_the_results": {"notes": ["On their own k-mesh, these sums have 0.33 states per eV and atom at the Fermi level.", "The remaining notes are on the crystal's structure and ground state.", "Only some starts reach its moments, and DFT often gives such a metal moments that the real one lacks, so this one's may not be real."]}, "run_times": {"this_property": ["r²SCAN single point with band energies, 8 runs (8 atoms, 864 k-points, spin-polarised): from 21 s (bands at 58 k-points) to 64 s (bands at 624 k-points) on 16 vCPUs (AMD EPYC), summing to 5.6 min.", "BoltzTraP2, band interpolation and Boltzmann transport, 4 runs (8 atoms, 10 bands): from 7 s (58 irreducible k-points) to 15 s (1,248 irreducible k-points) on 4 vCPUs (AMD EPYC), summing to 37 s.", "Together these used 93 vCPU-minutes."]}}